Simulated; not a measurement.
{"formula": "CaAgSbTe3", "space_group": "P2_1/m", "property": "point defect", "of": {"defect": "Ag on Ca's site"}, "method": {"name": "HSE06 supercell at one k-point, with the atoms held where r²SCAN+rVV10 left them after a search in PBEsol, and corrected for its size", "program": "VASP 6.6.1, with our DFT code for the band gap and the permittivities, and pydefect 0.10.1 for the correction"}, "notes": ["Charges from +1 to −3 were calculated, in a supercell of 48 atoms whose images lie 11.6 Å apart. There, at one mean-value k-point, away from Γ, VASP relaxed 20 defect structures with PBEsol, and then, with r²SCAN+rVV10, the best at each charge that the defect held. A relaxation stops, often at its first step in the second functional, once it is predicted to gain under 4 meV more in the first or 8 meV in the second, and that gain is counted. One that runs out of steps may have up to 50 meV left. The size correction (after Kumagai and Oba) uses a static permittivity of 28 to 100 by axis.", "Where Ag has a partly filled d or f shell, its levels are less sure, since its structures and spins come from semilocal functionals, and a hybrid too can misplace such a shell.", "The remaining notes are on the crystal's structure and ground state.", "r²SCAN+rVV10 puts Cu's and Ag's filled d levels too high, so such a compound's gap is typically 0.6 to 1.1 eV too narrow, and can close.", "With spin–orbit coupling a gap in r²SCAN+rVV10 is usually too narrow, so it needn't be nearer the real one than the gap without."], "caution": "Some of these results are doubtful; see the notes after them.", "values": {"host_band_gap_eV": 1.22, "stable_charges": [0, -1], "transition_levels": [{"charges": "0/-1", "above_valence_band_eV": null, "below_conduction_band_eV": null}]}, "structure": {"cell": {"a": 8.771, "b": 4.334, "c": 9.632, "beta": 102}, "sites": [["Ag", "2e", 0.0758, 0.25, 0.0797], ["Ca", "2e", 0.1802, 0.25, 0.7575], ["Sb", "2e", 0.6698, 0.25, 0.6532], ["Te", "2e", 0.0972, 0.25, 0.3831], ["Te", "2e", 0.5792, 0.25, 0.3379], ["Te", "2e", 0.7372, 0.25, 0.9901]], "relaxed_in": "r²SCAN+rVV10", "starting_structure": "a calculated one from the Alexandria database"}, "ground_state": {"method": "r²SCAN+rVV10", "program": "our DFT code", "energy_above_hull_meV_per_atom": 73, "magnetic_order": "none"}, "notes_on_the_results": {"notes": ["VASP then ran HSE06 on five of the defect's structures and on the perfect cell, with the atoms held. Those are the states that were stable in r²SCAN or might become so, with any other spin that lay lowest in PBEsol but that neither of the two could hold, and the hybrid hasn't tested any other charge. The valence-band top is the perfect cell's highest level, moved by r²SCAN's step from its k-point to the true top, and the gap of 1.2 eV is HSE06's by our DFT code. These values leave out spin–orbit coupling, which narrows the ground state's gap by 0.22 eV.", "A carrier is widely spread in the hybrid. In so small a cell its exchange with itself and the size correction then make its level too deep, so that isn't settled. In our tests such acceptors came out 0.15 to 0.35 eV deeper than measured.", "As the Fermi level rises through the gap, the defect's charge goes from 0 to −1. (0/−1) isn't settled, and came out 0.02 eV above the valence-band top and 1.20 eV below the conduction-band bottom. No positive state was found to be stable in the gap (though the crossing (+1/0) lies only 0.06 eV inside the valence band).", "Counting from the valence-band top, the study from r²SCAN+rVV10's energies, in the same gap, has (0/−1) shallow, under 0.01 eV from the valence-band top by a hydrogen-like model.", "At a charge of −1, it has 5 Te at 2.89 to 3.05 Å and 1 Ag at 3.42 Å, where Ca had 7 Te at 3.22 to 3.53 Å and 3 Ag at 3.41 to 3.70 Å (of which 2 Ag are now 4.61 Å away and 3 Te are now 5.05 Å away), and lies 2.0 Å off the site. At a charge of 0, with one unpaired electron and 38% of the atoms' spin on three Te and one Ag, it has 5 Te at 2.87 to 3.02 Å and 1 Ag at 3.51 Å, where Ca had 7 Te at 3.22 to 3.53 Å and 3 Ag at 3.41 to 3.70 Å (of which 2 Ag are now 4.59 to 4.61 Å away and 3 Te are now 4.96 to 5.03 Å away), and lies 2.0 Å off the site.", "At a charge of 0 a carrier has a wide orbital, which in so small a cell gains up to 0.09 eV too much by exchange with itself, so it may be bound that much less.", "At a charge of −1 and 0 it has moved so far that it is really an interstitial beside a vacancy. Only the nearest neighbours are listed, so longer bonds may be left out."], "on_the_method": {"known_error": "This sort of defect wasn't checked systematically, but donors' levels deeper than 0.1 eV were 0.3 eV from measured ones on average, and anion vacancies' 0.5 eV."}}, "run_times": {"this_property": ["Our DFT code, r²SCAN single point, 2 runs (12 atoms): 12 s (30 k-points) and 23 s (120 k-points) on 4 vCPUs (AMD EPYC).", "Our DFT code, r²SCAN single point with band energies (12 atoms, 72 k-points, bands at 92 k-points): 21 s on 16 vCPUs (AMD EPYC).", "Our DFT code, r²SCAN single point with band energies, 3 runs (12 atoms): from 26 s (72 k-points, bands at 21 k-points) to 33 s (70 k-points, bands at 4 k-points) on 4 vCPUs, summing to 88 s.", "Our DFT code, HSE06 single point with band energies (12 atoms, 48 k-points, bands at 4 k-points): 3.1 min on 16 vCPUs (AMD EPYC).", "Our DFT code, HSE06 single point (12 atoms, 48 k-points): 1.9 min on 16 vCPUs (AMD EPYC).", "Our DFT code, r²SCAN DFPT Γ-point phonons, permittivity and Born charges with their ground state (12 atoms, 72 k-points, 216-point k-mesh for the density and further k-points of its own for the field's response): 8.4 min on 16 vCPUs (Intel Xeon).", "pydefect, finite-size charge corrections, 24 runs: 2 to 3 s each on 4 vCPUs, summing to 56 s.", "Its runs, timed or not, include those on the perfect crystal, and the semilocal search for the defect's structures."]}}